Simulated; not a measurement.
{"formula": "PoF4", "space_group": "I4_1/amd", "property": "orbital make-up of the electronic states", "method": {"name": "r²SCAN, with Löwdin's projections of the states", "program": "our DFT code", "known_error": "In our tests on 61 crystals, our DFT code and VASP agreed within 0.05 eV on a centre and 1 point on a share nine times in ten, but another choice of orbitals often changes a share by 10 to 60% of itself, and typically moves a centre by 0.1 eV, or by 0.3 for an early metal's d and 0.7 for a metal's p."}, "notes": ["Our DFT code projects the states on free atoms' orbitals, made orthogonal by Löwdin's method, and our own script averages over energy, so counts and shares are approximate.", "A shell's centre is the mean energy of the middle 80% of its filled states, over all its element's atoms, and its marks are the means around their 10% and 90% points. Its count includes its share of the bonds, so a formally empty shell has one too.", "What a shell has below the lowest energy that is counted, as in the 2s bands of N, O and F, is left out, so its count can be short.", "Energies are from the valence-band top, and states are counted down to −12 eV. A shell may have gaps between its marks, so its centre is a mean and needn't be a level. Weight in a distant band can pull a mark far out, and the centre too.", "The shares of the highest filled and the lowest empty state are means over any states that are degenerate with them. Those within 0.3 eV can differ, since a flatter band nearby can outweigh that state.", "The rest of the states lies in shells that aren't named, such as most elements' outer s, or in no orbital, as between the atoms.", "These states are calculated without spin–orbit coupling, which would split Po 6p.", "The remaining notes are on the crystal's structure and ground state.", "Nearly all the compounds of Po from which the hull is built are copies of like elements' compounds, so a missing competing phase is likelier than usual.", "Without spin–orbit coupling, the gap in r²SCAN of a compound of Pb, Bi or Po can be far wider than the real one, as it is in PbTe and Bi₂Te₃.", "With spin–orbit coupling a gap in r²SCAN is usually too narrow, so it needn't be nearer the real one than the gap without."], "structure": {"origin_choice": 2, "cell": {"a": 6.955, "c": 5.887}, "sites": [["Po", "4a", 0, 0.75, 0.125], ["F", "16h", 0, 0.062, 0.1939]], "relaxed_in": "r²SCAN", "starting_structure": "a guess, made by putting other elements into another crystal's structure, with its cell estimated from like compounds, by learned potentials and a fit to DFT's volumes"}, "values": {"filled_shells": {"Po 6p": {"electrons_per_atom": 1.2, "centre_eV": -4.69, "lower_mark_eV": -5.4, "upper_mark_eV": -3.7}, "F 2p": {"electrons_per_atom": 5.6, "centre_eV": -2.53, "lower_mark_eV": -4.7, "upper_mark_eV": -1.1}}, "shares_within_0.3_eV_of_the_valence_band_top_percent": {"F 2p": 78, "the rest": 21}, "shares_within_0.3_eV_of_the_conduction_band_bottom_percent": {"Po 6p": 76, "F 2p": 13, "the rest": 11}, "shares_of_the_highest_filled_state_percent": {"F 2p": 78, "the rest": 22}, "shares_of_the_lowest_empty_state_percent": {"Po 6p": 80, "F 2p": 11, "the rest": 9}}, "ground_state": {"method": "r²SCAN", "program": "our DFT code", "energy_above_hull_meV_per_atom": 51, "magnetic_order": "none"}, "notes_on_the_results": {"notes": ["The remaining notes are on the crystal's structure and ground state.", "The crystal lies 51 meV per atom above another structure of this formula, one built by analogy with a form of ZrF₄, in space group P2_1/c."]}, "run_times": {"this_property": ["Our DFT code, r²SCAN single point with density of states (10 atoms, 6×6×6 k-mesh, 13×13×13 k-mesh for the density of states): 11 s on 16 vCPUs (AMD EPYC)."]}}